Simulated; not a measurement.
{"formula": "Ni5Cr(PO4)6", "space_group": "R3", "property": "Bader charges", "method": {"name": "r²SCAN+U (U = 2.4 eV on Ni and 1 eV on Cr), with Bader's analysis of the density", "program": "our DFT code", "known_error": "In our tests on over 100 crystals, our DFT code's and VASP's mean charges of an element differed by 0.01 e in the median, and by about 0.3 e at most, in perchlorates, where our DFT code's match a calculation with all the electrons."}, "notes": ["Sites are numbered by element in the order of the structure's list, and are given only where an element's atoms differ by 0.05 e or more.", "A Bader charge is not an oxidation state: in a salt it's usually smaller, and in an alloy it also counts how the atoms share the space.", "Our own script averages the atoms' charges, and gives any maximum of the density on a bond between two like atoms of a non-metal or metalloid to those atoms.", "The remaining notes are on the crystal's structure and ground state.", "In our tests on oxides, the gap in r²SCAN with a U missed measured ones by 0.5 eV on average, and was about as often too wide as too narrow.", "r²SCAN+U can choose the wrong magnetic order, or give one to a crystal that really has none."], "structure": {"cell": {"a": 8.473, "c": 20.234}, "sites": [["Ni", "3a", 0, 0, 0], ["Ni", "3a", 0, 0, 0.1401], ["Ni", "3a", 0, 0, 0.2799], ["Ni", "3a", 0, 0, 0.5042], ["Ni", "3a", 0, 0, 0.6425], ["Cr", "3a", 0, 0, 0.7841], ["P", "9b", 0.0032, 0.295, 0.8919], ["P", "9b", 0.0352, 0.6675, 0.0605], ["O", "9b", 0.0062, 0.8061, 0.4542], ["O", "9b", -0.0052, 0.8236, 0.0679], ["O", "9b", 0.0548, 0.2192, 0.9515], ["O", "9b", 0.0442, 0.2005, 0.5726], ["O", "9b", 0.1373, 0.676, 0.9972], ["O", "9b", 0.1515, 0.4754, 0.4961], ["O", "9b", 0.1563, 0.4885, 0.8775], ["O", "9b", 0.1768, 0.6876, 0.3859]], "relaxed_in": "r²SCAN+U (U = 2.4 eV on Ni and 1 eV on Cr)", "starting_structure": "a calculated one from the Materials Project"}, "values": {"mean_charges_e": {"Ni": 1.51, "Cr": 2.21, "P": 3.89, "O": -1.38}, "charges_of_unlike_sites_e": {"Ni1": 1.54, "Ni2": 1.48, "Ni3": 1.54, "Ni4": 1.53, "Ni5": 1.48, "O1": -1.41, "O2": -1.42, "O3": -1.31, "O4": -1.46, "O5": -1.29, "O6": -1.33, "O7": -1.45, "O8": -1.38}, "mean_basin_volumes_Å3": {"Ni": 8.8, "Cr": 6.6, "P": 2.8, "O": 14.5}}, "ground_state": {"method": "r²SCAN+U", "program": "our DFT code", "energy_above_hull_meV_per_atom": 131, "magnetic_order": "antiferromagnetic"}, "run_times": {"this_property": ["Our DFT code, r²SCAN+U single point with Bader charges (72 atoms, 49 k-points, spin-polarised): 4.5 min on 16 vCPUs (AMD EPYC)."]}}